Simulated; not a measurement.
{"formula": "SrPb2MnBr8", "space_group": "P2/m", "property": "electric field gradients and quadrupole couplings", "method": {"name": "r²SCAN+U+rVV10 (U = 1.7 eV on Mn)", "program": "dft", "known_error": "In our tests on 74 crystals, none a known magnet or with a U, 83 quadrupole couplings lay typically 10% from the measured ones, but small ones can be far off, and in four salts with nearly degenerate d orbitals Fe's Mössbauer splittings were mostly 1.6 to 3 times too large."}, "notes": ["The gradients are for atoms at rest. Vzz is the tensor's principal value of largest size. A coupling is the size of eQVzz/h, for the isotope's tabulated quadrupole moment Q (Stone, IAEA, INDC(NDS)-0833, 2021). A site's number counts its element's sites in the structure's order.", "Spin–orbit coupling is left out, which can move the gradients at and beside Pb. In our tests it moved some heavy elements' by next to nothing, and Bi's in Bi₂Se₃ by over half.", "We haven't compared a gradient at Pb with measurement, so the known error doesn't cover it.", "The gradients are those of the magnetic state, whose order, uneven filling of the orbitals or slight distortion can give a site a gradient or an asymmetry that the structure's symmetry forbids. Where it makes a site's atoms differ, the largest is given. An NQR line leaves out the hyperfine field of that order, which would split it.", "The remaining notes are on the crystal's structure and ground state.", "In our tests on five chlorides and bromides, the gap in r²SCAN with a U was up to 1.5 eV too narrow.", "With spin–orbit coupling a gap in r²SCAN+U+rVV10 is usually too narrow, so it needn't be nearer the real one than the gap without.", "r²SCAN+U+rVV10 can choose the wrong magnetic order, or give one to a crystal that really has none."], "caution": "Some of these results are doubtful; see the notes after them.", "structure": {"cell": {"a": 6.622, "b": 8.728, "c": 6.983, "beta": 90.39}, "sites": [["Sr", "1a", 0, 0, 0], ["Pb", "2l", 0.5, 0.2636, 0.5], ["Mn", "1b", 0, 0.5, 0], ["Br", "2m", 0.2504, 0, 0.6419], ["Br", "2n", 0.2228, 0.5, 0.6731], ["Br", "4o", 0.2397, 0.2761, 0.1417]], "relaxed_in": "r²SCAN+U+rVV10 (U = 1.7 eV on Mn)", "starting_structure": "a calculated one from the Alexandria database"}, "values": {"sites": {"Sr": {"Vzz_1e21_V_per_m2": 3.19, "asymmetry": 0.67, "isotope": "87Sr", "quadrupole_coupling_size_MHz": 23.5, "highest_NQR_line_MHz": 3.78}, "Pb": {"Vzz_1e21_V_per_m2": 3.21, "asymmetry": 0.8}, "Mn": {"Vzz_1e21_V_per_m2": 0.81, "asymmetry": 0.34, "isotope": "55Mn", "quadrupole_coupling_size_MHz": 6.43, "highest_NQR_line_MHz": 1.89}, "Br1": {"Vzz_1e21_V_per_m2": -12.8, "asymmetry": 0.16, "Vzz_axis": "at 74° to its shortest bond (to Sr)", "isotope": "79Br", "quadrupole_coupling_size_MHz": 95.7, "highest_NQR_line_MHz": 48.0}, "Br2": {"Vzz_1e21_V_per_m2": -19.2, "asymmetry": 0.94, "Vzz_axis": "at 77° to its shortest bond (to Mn)", "isotope": "79Br", "quadrupole_coupling_size_MHz": 143, "highest_NQR_line_MHz": 81.4}, "Br3": {"Vzz_1e21_V_per_m2": 15.6, "asymmetry": 0.97, "isotope": "79Br", "quadrupole_coupling_size_MHz": 117, "highest_NQR_line_MHz": 66.9}}}, "ground_state": {"method": "r²SCAN+U+rVV10", "program": "dft", "energy_above_hull_meV_per_atom": 59, "magnetic_order": "antiferromagnetic"}, "notes_on_the_results": {"notes": ["By Löwdin's projections, Br1's p orbital along the axis of Vzz holds 1.90 electrons, and the two across it 1.76 each on average; Br2's p orbital along the axis of Vzz holds 1.94 electrons, and the two across it 1.77 each on average; Br3's p orbital along the axis of Vzz holds 1.75 electrons, and the two across it 1.88 each on average. These counts move charge from anions to cations, so they compare only between sites with like neighbours, and to about 0.03 electron. In our tests an imbalance of under 0.2 electron followed the gradient poorly.", "Where the asymmetry is near 1, Vzz's sign and axis say little."]}, "run_times": {"this_property": ["r²SCAN+U+rVV10 single point with electric field gradients (24 atoms, 54 k-points, spin-polarised): 62 s on 16 vCPUs (Intel Xeon).", "r²SCAN+U+rVV10 single point (24 atoms, 54 k-points, spin-polarised): 77 s on 16 vCPUs (Intel Xeon).", "Together these used 37 vCPU-minutes."]}}